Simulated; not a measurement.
{"formula": "ErInSnCl6", "space_group": "P312", "property": "relaxed structure and formation energy", "method": {"name": "r²SCAN+rVV10", "program": "our DFT code"}, "notes": ["A learned potential took the relaxation's first steps, and DFT finished it. No distortion of lower symmetry was looked for, except any that an order of spins or orbitals brings, so the crystal may be unstable against one.", "The values with spin–orbit coupling rest on a further run, with no atom moved. All the others leave it out.", "The hull is built from a list of measured and predicted phases of these elements, in the same method. Most of those were relaxed by a learned potential and then loosely by DFT, which in a few left the potential's cell as it was.", "Our list of phases has no other structure of this formula, so none was compared.", "Er is calculated as trivalent, with its 4f electrons held in the core, so their moment and levels are left out. Its PAW file is pslibrary's, regenerated with an added f projector that was set by agreement with VASP.", "Holding 4f in the core leaves false steps in formation energy from one lanthanide to the next. The energy above the hull mostly cancels these steps. A frozen 4f shell overstates the lanthanides' contraction. In our r²SCAN tests against measured cells, insulators' volumes were typically 2% too large with Pr or Nd and 1 to 2% too small with Dy to Tm, against 0.5% too large with Y, La or Lu.", "The gap in r²SCAN+rVV10 is usually too narrow, but the 4f levels that are left out, above all Pr's and Tb's, can really lie inside a wide gap, and make the real one narrower still.", "With spin–orbit coupling a gap in r²SCAN+rVV10 is usually too narrow, so it needn't be nearer the real one than the gap without.", "Its values with spin–orbit coupling are our DFT code's without it, plus the changes that VASP finds in r²SCAN, since our DFT code can't add it with our PAW files that hold 4f electrons in the core."], "structure": {"cell": {"a": 7.16, "c": 6.364}, "sites": [["Er", "1a", 0, 0, 0], ["In", "1d", "1/3", "2/3", 0.5], ["Sn", "1e", "2/3", "1/3", 0], ["Cl", "6l", 0.3104, 0.0248, 0.2359]], "relaxed_in": "r²SCAN+rVV10", "before_relaxation": {"source": "a calculated one from the Alexandria database", "space_group": "P312", "cell": {"a": 7.217, "c": 6.805}, "sites": [["Er", "1a", 0, 0, 0], ["In", "1d", "1/3", "2/3", 0.5], ["Sn", "1e", "2/3", "1/3", 0], ["Cl", "6l", 0.3094, 0.0199, 0.2212]]}}, "values": {"formation_energy_eV_per_atom": -1.791, "energy_above_hull_meV_per_atom": 56, "band_gap_eV": 3.53, "gap_is_direct": true, "least_direct_gap_eV": 3.53, "density_g_per_cm3": 3.61, "volume_Å3_per_atom": 31.4, "magnetic_order_without_4f_moments": "none", "formation_energy_with_spin_orbit_eV_per_atom": -1.784, "band_gap_with_spin_orbit_eV": 3.38, "least_direct_gap_with_spin_orbit_eV": 3.47, "dimensions_of_bonding": 3, "is_polar": false, "nearest_neighbours_Å": {"Er–Cl": 2.61, "Sn–Cl": 2.83, "In–Cl": 3.14}, "neighbours": {"Er": "6 Cl at 2.61 Å [ErCl₆ octahedron, angles 85 to 95°]", "In": "6 Cl at 3.14 Å [InCl₆ octahedron, angles 82 to 94°]", "Sn": "6 Cl at 2.83 Å [SnCl₆ octahedron, angles 77 to 95°]", "Cl": "1 Er at 2.61 Å, 1 Sn at 2.83 Å and 1 In at 3.14 Å"}, "lowest_mixture_of_other_formulas": [{"formula": "Er2InCl7", "space_group": "Pnma", "share_of_atoms": 0.556, "formation_energy_eV_per_atom": -2.376, "structure_is_by_analogy": true}, {"formula": "InCl3", "space_group": "C2/m", "share_of_atoms": 0.222, "formation_energy_eV_per_atom": -1.461, "structure_is_by_analogy": true}, {"formula": "SnCl2", "space_group": "Pnma", "share_of_atoms": 0.167, "formation_energy_eV_per_atom": -1.218, "structure_is_from": "the Materials Project"}, {"formula": "Sn", "share_of_atoms": 0.056}], "energy_above_that_mixture_meV_per_atom": 56}, "notes_on_the_results": {"notes": ["Through its 6 Cl, Er shares edges with 3 Sn, and corners with 6 In. Through its 6 Cl, In shares corners with 6 Er and 6 Sn. Through its 6 Cl, Sn shares edges with 3 Er, and corners with 6 In.", "The formation energy is relative to hcp Er (taken without spin, though weak 5d moments would lower that metal by about 20 meV per atom in r²SCAN with 4f frozen), fcc In, grey Sn and Cl₂ molecules.", "No moments survive from a start with parallel spins.", "The band gap is direct, at Γ.", "In VASP's r²SCAN, the gap with spin–orbit coupling is 3.44 eV, against 3.59 eV without it. Its band edges weren't searched for again with spin–orbit coupling, so its gap with that may be too wide."], "on_the_method": {"known_error": "On compounds with a large volume per atom in our tests, it missed measured formation enthalpies by 0.06 eV per atom and volumes by 1.7% on average. Its competing phases and elements may have used any of our builds. Put on one zero, their energies agreed within 0.13 meV per atom in nine of ten, but about one magnetic run in fifty ended in another state."}}, "run_times": {"relaxation_and_ground_state": ["The learned potential PET-OMat, first guess at the structure, which DFT may not use (9 atoms): 8 s on 4 vCPUs (AMD EPYC).", "Our DFT code, r²SCAN+rVV10 single point (9 atoms, 4×4×4 k-mesh, spin-polarised): 18 s on 4 vCPUs (Intel Xeon).", "Our DFT code, r²SCAN+rVV10 relaxation (9 atoms, 4×4×4 k-mesh, 7 steps): 33 s on 4 vCPUs (Intel Xeon).", "Our DFT code, r²SCAN+rVV10 relaxation (9 atoms, 150 k-points, 2 steps): 8 s on 16 vCPUs (Intel Xeon).", "Our DFT code, r²SCAN+rVV10 single point with band energies, 2 runs (9 atoms, 4×4×4 k-mesh): 12 s (bands at 9 k-points) and 25 s (bands at 48 k-points) on 4 vCPUs (Intel Xeon)."]}}